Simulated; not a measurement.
{"formula": "Y4C7", "space_group": "P2_1/c", "property": "relaxed structure and formation energy", "method": {"name": "r²SCAN", "program": "dft", "known_error": "On alloys and other crystals with few anions or none in our tests, it missed measured formation enthalpies by 0.05 eV per atom and volumes by 1.5% on average. Its competing phases and elements may have used any of our builds. Put on one zero, their energies agreed within 0.13 meV per atom in nine of ten, but about one magnetic run in fifty ended in another state."}, "notes": ["A learned potential took the relaxation's first steps, and DFT finished it. No distortion of lower symmetry was looked for, except any that an order of spins or orbitals brings, so the crystal may be unstable against one.", "The hull is built from a list of measured and predicted phases of these elements, in the same method. Most of those were relaxed by a learned potential and then loosely by DFT, which in a few left the potential's cell as it was.", "In our tests the cohesive energies of 22 transition metals missed by 0.4 eV per atom on average, and a compound carries its elements' errors in proportion.", "A label such as Y1 counts that element's sites, in the structure's order.", "The formation energy is relative to hcp Y (ferromagnetic in r²SCAN, unlike the real metal; the moments lower that metal by about 40 meV per Y atom) and graphite.", "The relaxed crystal is itself among the listed phases, one from the Materials Project."], "caution": "Some of these results are doubtful; see the notes after them.", "structure": {"cell": {"a": 3.712, "b": 13.71, "c": 6.471, "beta": 104.61}, "sites": [["Y", "4e", 0.0542, 0.1632, 0.1605], ["Y", "4e", 0.3675, 0.0553, 0.7397], ["C", "2a", 0, 0, 0], ["C", "4e", 0.2667, 0.6049, 0.0495], ["C", "4e", 0.3805, 0.6964, 0.0472], ["C", "4e", 0.4674, 0.2162, 0.9237]], "relaxed_in": "r²SCAN", "before_relaxation": {"source": "a calculated one from the Materials Project", "space_group": "P2_1/c", "cell": {"a": 3.71, "b": 13.712, "c": 6.467, "beta": 104.64}, "sites": [["Y", "4e", 0.055, 0.163, 0.1607], ["Y", "4e", 0.367, 0.0554, 0.7397], ["C", "2a", 0, 0, 0], ["C", "4e", 0.2671, 0.6047, 0.0494], ["C", "4e", 0.3798, 0.6965, 0.047], ["C", "4e", 0.468, 0.2161, 0.9237]]}}, "values": {"formation_energy_eV_per_atom": -0.447, "energy_above_hull_meV_per_atom": 0, "cohesive_energy_eV_per_atom": 6.79, "band_gap_eV": 0.0, "states_at_fermi_level_per_eV_per_atom": 0.005, "unenhanced_sommerfeld_coefficient_mJ_per_K2_per_mol_of_atoms": 0.012, "density_g_per_cm3": 4.58, "volume_Å3_per_atom": 14.49, "magnetic_order": "none", "dimensions_of_bonding": 3, "is_polar": false, "nearest_neighbours_Å": {"C–C": 1.32, "Y–C": 2.44}, "neighbours": {"Y1": "9 C at 2.44 to 2.85 Å and 6 Y at 3.52 to 3.71 Å [1 more C at 3.37 Å]", "Y2": "7 C at 2.49 to 2.99 Å and 9 Y at 3.52 to 3.89 Å [1 more C at 3.51 Å]", "C1": "6 Y (2 at 2.45, 2 at 2.54 and 2 at 2.63 Å)", "C2": "1 C at 1.33 Å and 5 Y at 2.50 to 2.85 Å", "C3": "2 C at 1.32 and 1.33 Å (170° apart) and 3 Y (1 at 2.49, 1 at 2.65 and 1 at 2.82 Å)", "C4": "1 C at 1.32 Å and 4 Y at 2.44 to 2.58 Å"}, "lowest_mixture_of_other_formulas": [{"formula": "YC2", "space_group": "C2/m", "share_of_atoms": 0.682, "formation_energy_eV_per_atom": -0.381, "structure_is_from": "OQMD"}, {"formula": "Y3C4", "space_group": "P4/mnc", "share_of_atoms": 0.318, "formation_energy_eV_per_atom": -0.475, "structure_is_from": "the Materials Project"}], "energy_above_that_mixture_meV_per_atom": -36}, "notes_on_the_results": {"notes": ["The states at the Fermi level are averaged over about 0.1 eV. The mesh of k-points doesn't resolve so few, so they and the Sommerfeld coefficient are only rough.", "Through its 9 C, Y1 shares faces with 3 Y, edges with 9 Y, and corners with 4 Y. Through its 7 C, Y2 shares a face with 1 Y, edges with 10 Y, and corners with 5 Y.", "The YC₂ in the mixture lies 20 meV per atom below a measured form, which is in space group I4/mmm (COD 1532420).", "Another structure of this formula, one from the Materials Project in space group P2_1/c too, lies 4 meV per atom below the crystal, which counts as a tie, and has nearly the same volume.", "No lower state came from starting with parallel spins.", "Any gap is under 0.05 eV, as the valence and conduction bands touch or nearly do.", "Its bands, in r²SCAN, touch or overlap only slightly, and that functional can close a real gap."]}, "run_times": {"relaxation_and_ground_state": ["r²SCAN single point (22 atoms, 30 k-points, spin-polarised): 16 s on 4 vCPUs (AMD EPYC).", "r²SCAN single point, 5 runs (22 atoms): from 8 s (120 k-points, light settings) to 15 s (120 k-points, spin-polarised, light settings) on 16 vCPUs (AMD EPYC), summing to 59 s.", "r²SCAN relaxation, 2 runs (22 atoms): 11 s (120 k-points, 2 steps) and 13 s (72 k-points, 6 steps) on 16 vCPUs (AMD EPYC).", "r²SCAN single point with band energies, 2 runs (22 atoms, 160 k-points): 10 s (bands at 10 k-points) and 17 s (bands at 244 k-points) on 16 vCPUs (AMD EPYC).", "Together these used 30 vCPU-minutes."]}}